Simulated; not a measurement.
{"formula": "HfNb5C4", "space_group": "C2/m", "property": "orbital make-up of the electronic states", "method": {"name": "r²SCAN, with Löwdin's projections of the states", "program": "our DFT code", "known_error": "In our tests on 61 crystals, our DFT code and VASP agreed within 0.05 eV on a centre and 1 point on a share nine times in ten, but another choice of orbitals often changes a share by 10 to 60% of itself, and typically moves a centre by 0.1 eV, or by 0.3 for an early metal's d and 0.7 for a metal's p."}, "notes": ["Our DFT code projects the states on free atoms' orbitals, made orthogonal by Löwdin's method, and our own script averages over energy, so counts and shares are approximate.", "A shell's centre is the mean energy of the middle 80% of its filled states, over all its element's atoms, and its marks are the means around their 10% and 90% points. Its count includes its share of the bonds, so a formally empty shell has one too.", "Energies are from the Fermi level, and states are counted down to −17 eV. A shell may have gaps between its marks, so its centre is a mean and needn't be a level. Weight in a distant band can pull a mark far out, and the centre too.", "Densities of states are of both spins, and are converged to about 5%, except beside narrow peaks and in dips. Those at the Fermi level are averaged over about 0.1 eV, so beside a steep edge they take in its tail.", "The rest of the states lies in shells that aren't named, such as most elements' outer s, or in no orbital, as between the atoms. Most metals' empty p shells aren't projected on, so their neighbours' counts and shares take in part of that weight.", "These states are calculated without spin–orbit coupling, which would split Hf 5d."], "values": {"filled_shells": {"Hf 5d": {"electrons_per_atom": 2.9, "centre_eV": null, "lower_mark_eV": null, "upper_mark_eV": -1.3}, "Nb 4d": {"electrons_per_atom": 4.0, "centre_eV": -2.85, "lower_mark_eV": null, "upper_mark_eV": -0.5}, "C 2p": {"electrons_per_atom": 3.2, "centre_eV": -4.1, "lower_mark_eV": -5.7, "upper_mark_eV": -2.2}}, "states_at_the_fermi_level_per_eV_per_atom": 0.37, "mean_states_per_eV_per_atom_in_ranges_from_the_fermi_level": {"−1.5 to 0 eV": 0.52, "−0.3 to 0 eV": 0.45, "0 to 0.3 eV": 0.3, "0 to 1.5 eV": 0.42}, "shares_at_the_fermi_level_percent": {"Nb 4d": 81, "C 2p": 9, "Hf 5d": 5, "the rest": 4}, "states_at_the_fermi_level_per_eV_per_atom_of_its_element": {"Hf 5d": 0.2, "Nb 4d": 0.6, "C 2p": 0.082}}, "structure": {"cell": {"a": 13.793, "b": 3.156, "c": 6.337, "beta": 104.3}, "sites": [["Hf", "2a", 0, 0, 0], ["Nb", "2c", 0, 0, 0.5], ["Nb", "4i", 0.332, 0, 0.6741], ["Nb", "4i", 0.3348, 0, 0.1543], ["C", "4i", 0.1693, 0, 0.088], ["C", "4i", 0.4956, 0, 0.7403]], "relaxed_in": "r²SCAN", "starting_structure": "a calculated one from the Alexandria database"}, "ground_state": {"method": "r²SCAN", "program": "our DFT code", "energy_above_hull_meV_per_atom": 70, "magnetic_order": "none"}, "notes_on_the_results": {"notes": ["Part of Hf 5d lies far down, among the s bands, which pull its lower mark down to −11.2 eV, and can pull its centre too, which comes out at −4.44 eV, so neither is given as a value.", "Part of Nb 4d lies far down, among the s bands, which pull its lower mark down to −7.5 eV, so that isn't given as a value.", "Within 1.5 eV of the Fermi level the density of states, per eV and atom and averaged over about 0.1 eV, is highest (0.64) at the lower end of that range. Within 1.5 eV of the Fermi level it is lowest (0.29) at +0.15 eV."]}, "run_times": {"this_property": ["Our DFT code, r²SCAN single point with density of states (10 atoms, 864 k-points, 4,851-point k-mesh for the density of states): 61 s on 16 vCPUs (AMD EPYC)."]}}